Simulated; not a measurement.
{"formula": "Ar", "space_group": "Fm-3m", "property": "spin–orbit splittings at the band edges", "method": {"name": "r²SCAN with spin–orbit coupling", "program": "dft", "known_error": "In our tests on 11 semiconductors with no atom heavier than tellurium, r²SCAN's split-off energies were typically 5% under the measured ones (in Carrier and Wei, arXiv:cond-mat/0403409), while its gaps are usually too narrow, and its spin splittings have had only one test against measurement (Sakano et al., arXiv:1205.3005)."}, "notes": ["The bands, and so the gap, were made self-consistent with spin–orbit coupling, with no atom moved.", "The crystal has an inversion, which with time reversal keeps every level twofold, so no band's spins are split.", "The remaining notes are on the crystal's structure and ground state.", "In a crystal of molecules, the gap in r²SCAN+rVV10 was typically 35 to 45% narrower than by G₀W₀ in our tests."], "values": {"r²SCAN_gap_without_the_coupling_eV": 9.64, "r²SCAN_gap_with_the_coupling_eV": 9.58, "valence_top_at": "Γ", "conduction_bottom_at": "Γ", "valence_split_off_energy_eV": 0.19, "valence_spin_splitting_meV": 0, "valence_spin_splitting_coefficient_α_eV_Å": 0, "conduction_spin_splitting_meV": 0, "conduction_spin_splitting_coefficient_α_eV_Å": 0}, "measured": ["The measured band gap is 14.16 eV, at an unstated temperature, from a fit to exciton levels, taken here to be of the form with space group Fm-3m (assessed by Galamić-Mulaomerović and Patterson, arXiv:cond-mat/0412584, 2004).", "A measured gap includes the effects of vibrations and of spin–orbit coupling, which usually narrow it, and an optical one is lower again by the exciton's binding. Where the gap is indirect, a value that isn't said to be direct or indirect may be the lowest direct gap.", "Measured: band gap 14.2 eV (fcc).", "Measured: band gap 14.17 eV (solid, Wannier exciton series limit, exciton absorption spectra).", "Measured: band gap 14.19 eV (fcc)."], "structure": {"cell": {"a": 5.184}, "sites": [["Ar", "4a", 0, 0, 0]], "relaxed_in": "r²SCAN+rVV10", "starting_structure": "a measured one from the Crystallography Open Database"}, "ground_state": {"method": "r²SCAN+rVV10", "program": "dft", "energy_above_hull_meV_per_atom": 0, "magnetic_order": "none"}, "notes_on_the_results": {"notes": ["Without the coupling, the valence edge at Γ is a threefold level. With it, the edge there is fourfold, counting spins, and a twofold level lies 190 meV lower, which is the split-off energy.", "Without the coupling, the conduction edge isn't a threefold level that lies clear of the other bands, so it gets no split-off energy."]}, "run_times": {"this_property": ["r²SCAN single point, 2 runs (1 atom): 4 s (7×7×7 k-mesh) and 4 s (10×10×10 k-mesh) on 4 vCPUs (AMD EPYC).", "r²SCAN single point with band energies, 2 runs (1 atom, 7×7×7 k-mesh): 4 s (bands at 68 k-points) and 4 s (bands at 2 k-points) on 4 vCPUs (AMD EPYC).", "r²SCAN+SOC single point with band energies (1 atom, 7×7×7 k-mesh, with a search for the band edges over many further k-points): 4 s on 4 vCPUs (AMD EPYC).", "Together these used 80 vCPU-seconds."]}}